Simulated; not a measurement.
{"formula": "Ba2Ag7Zn2", "space_group": "C2/m", "property": "electric field gradients and quadrupole couplings", "method": {"name": "r²SCAN", "program": "dft", "known_error": "In our tests on 74 crystals, 83 quadrupole couplings of various elements lay typically 10% from the measured ones, and within 25% four times in five, though small ones can be far off."}, "notes": ["The gradients are for atoms at rest. Vzz is the tensor's principal value of largest size. A coupling is the size of eQVzz/h, for the isotope's tabulated quadrupole moment Q (Stone, IAEA, INDC(NDS)-0833, 2021). A site's number counts its element's sites in the structure's order."], "caution": "Some of these results are doubtful; see the notes after them.", "values": {"sites": {"Ba": {"Vzz_1e21_V_per_m2": 11.8, "asymmetry": 0.49, "isotope": "137Ba", "quadrupole_coupling_size_MHz": 67.2, "highest_NQR_line_MHz": 34.9}, "Ag1": {"Vzz_1e21_V_per_m2": 6.38, "asymmetry": 0.6}, "Ag2": {"Vzz_1e21_V_per_m2": 10.5, "asymmetry": 0.18}, "Ag3": {"Vzz_1e21_V_per_m2": 8.8, "asymmetry": 0.56}, "Zn": {"Vzz_1e21_V_per_m2": 6.14, "asymmetry": 0.1, "Vzz_axis": "at 87° to its shortest bond (to Ag)", "isotope": "67Zn", "quadrupole_coupling_size_MHz": 18.1, "highest_NQR_line_MHz": 5.42}}}, "structure": {"cell": {"a": 11.704, "b": 8.906, "c": 5.636, "beta": 115.96}, "sites": [["Ba", "4g", 0, 0.2658, 0], ["Ag", "2c", 0, 0, 0.5], ["Ag", "4i", 0.2334, 0, 0.9896], ["Ag", "8j", 0.1819, 0.2548, 0.6648], ["Zn", "4i", 0.2272, 0, 0.4708]], "relaxed_in": "r²SCAN", "starting_structure": "a calculated one from the Alexandria database"}, "ground_state": {"method": "r²SCAN", "program": "dft", "energy_above_hull_meV_per_atom": 83, "magnetic_order": "none"}, "notes_on_the_results": {"notes": ["At Ba, Ag1, Ag2 and Ag3, a coarser mesh of k-points may change the gradient by up to a quarter, or by 0.04 × 10²¹ V/m² where it is small."]}, "run_times": {"this_property": ["r²SCAN single point with electric field gradients, 2 runs (11 atoms): 26 s (320 k-points) and 39 s (726 k-points) on 16 vCPUs (Intel Xeon)."]}}